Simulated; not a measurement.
{"material": "R-3 Mo₃Te₄(11-20) on Fm-3m Ca(100)", "family": "joints between two conductors", "design": {"substrate": "Ca", "film": "Mo3Te4", "fit": 1}, "method": "Our DFT code. r²SCAN+rVV10 with PAW at 480 eV and a dipole correction, on two stoichiometric slabs that meet at one interface, in vacuum. Each slab is about 12 Å thick. The learned potential PET-MAD, with D3, thins the strained film, relaxes each slab's far face, and searches the placings of a few stored endings. It moves a magnetic metal, and some other magnets, only as a whole, and those thin as a usual metal does. For up to three pairs of endings, DFT then relaxes up to 6 Å on each side of the interface, with the rest of the film rigid, and the same atoms of each slab alone. The values are those of the pair with the highest work of separation less the cost of its two cuts, which is the potential's less what the bare slabs gain in DFT. The crystals were relaxed once beforehand in VASP's r²SCAN+rVV10, and PET-MAD ranked their faces.", "check_against_measurements": {"summary": "The works were compared with published values for 30 pairs. The 6 pairs of solid elements, whose values rest on estimated surface energies, were 0.27 J/m² off (root mean square), but the 24 of a metal on a carbide, nitride or boride, mostly measured as liquid drops and then raised by 28% (the median by which the solid metals' calculated surface energies exceed their liquids' measured surface tensions), were 1.3 J/m² too high on average, and their differences hardly beat predicting none (1.15 against 1.26 J/m²). The work functions of 41 faces, nearly all of elements, were 0.31 eV off, and 0.11 eV too low on average. Works between other compounds, and the distance, are unchecked. About a fifth of the library was added after this comparison: most of its magnets, ordered alloys and semimetals, every crystal of over 24 atoms, and those with Pr, Nd or a noble gas.", "properties": {"work of separation": {"bar": "missed, with an error in a change of 1.18 J/m², against a bar of 0.45 and 1.44 for predicting no change", "least_change_taken_as_resolved": "1.45 J/m²"}, "contact potential": {"bar": "missed, with an error in a change of 0.41 eV, against a bar of 0.30 and 0.82 for predicting no change", "least_change_taken_as_resolved": "0.45 eV"}}}, "no_result": "In the learned potential PET-MAD the two crystals' atoms mix at once, so the search found no abrupt interface."}